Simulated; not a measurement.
{"property": "XPS core-level shifts at a defect", "host": "tetragonal SrTiO₃", "formula": "SrTiO3", "space_group": "I4/mcm", "defect": "Pt on a site of Ti", "symbol": "Pt_Ti(0)", "charge": 0, "series": ["Core-level shifts of the host's atoms around a guest on a site of Ti in tetragonal SrTiO₃"], "method": "Every value is calculated by DFT, and not measured, in the plane-wave PAW program VASP 6.6.1. The cell has 130 sites, on a lattice from r²SCAN in our DFT code, with one mean-value k-point, a cutoff of 410 eV and the PAW files O, Pt, Sr_sv and Ti_sv. The start is the lowest state of this charge in an earlier search of many sites, shapes and spins, in r²SCAN and HSE06. Its relaxation is in the meta-GGA r²SCAN, as a closed shell. That state's bonds, charges and core levels are used to choose at most three atoms, within 5.5 Å of the defect. On that structure, r²SCAN, the screened hybrid HSE06 and the GGA PBEsol give each one's binding energy as the difference of two total energies (ΔSCF), without and with a whole core hole. Its electron leaves the cell, the valence electrons relax, and the atoms and the other core electrons are held. The hole has no spin, and there is no spin–orbit coupling. Such an energy holds a constant of the PAW file, so only its shift is given, from a reference in the same supercell. Our own code aligns each cell with the perfect one by its far atoms' core levels, and takes out the potential of a charged defect's images, as Kumagai and Oba's point charges (Phys. Rev. B 89, 195205) in the crystal's calculated static permittivity. Bader charges are from critic2, with the smooth valence density summed in the whole density's basins, so they can differ from all-electron ones. The warm-ups start from neutral atoms' density, which in a charged cell draws a harmless warning from VASP's mixer (BRMIX).", "definitions": "A positive shift is to a higher binding energy. It's that between two peaks of one sample, with one Fermi level, in the limit of few defects. A defect that moves the Fermi level also moves all the peaks together, which isn't counted. A charged defect's own potential is counted, with no screening by free carriers or by a nearby defect of the other sign. The initial-state part is from the Kohn–Sham core level in the ground state, and the screening part is the rest, which is negative where the electrons screen the hole better than at the reference. The final state is the one that an SCF with a closed shell reached, and there are no satellites, widths or intensities. Few atoms lie beside a dilute defect, so a shift doesn't show that its peak could be seen. A small v is a vacancy.", "lab_check": "This method missed its lab check, whose mark was a mean miss of 25%. On 36 shifts of a host's atom with one or two known bonds changed, r²SCAN's mean miss was 0.63 eV, or 56% of the measured shifts' mean size (59% in HSE06 and 52% in PBEsol). Of the 34 that were measured at 0.3 eV or more, it gave 33 the right sign and 1 almost no shift, but it gave the smaller shift of Si–H in silicon the wrong sign. All are lines of O, C, Si, Ge or As, so no metal's line was checked, and none was measured at a lone defect in a bulk crystal. They are of the same bond at a surface, at an interface or in a film, where its strain, screening and charge differ. Our shift was too large in 13 of the 14 where our defect was charged (mostly O–H), and too small in 15 of the 22 where it was neutral. On 6 shifts between two forms of a guest, mostly in heavily doped or implanted samples, r²SCAN's mean miss was 2.55 eV (89%), with every sign right. Most of that miss is from two shifts in SiO₂ between forms of opposite charge, which it made about 2.5 times too large.", "known_error": "In our tests in r²SCAN, a cell about twice as large moved 35 shifts at 16 charged defects by a mean 0.02 eV (1.5% of their mean size) and at most 0.08, and 12 shifts at 6 neutral ones by a mean 0.04 eV (6%) and at most 0.15, at a deep defect in silicon. A cutoff of 600 eV with harder PAW files for the light elements moved 20 shifts by a mean 0.01 eV (0.7%). Like atoms' core levels in the perfect cells differ by up to 0.04 eV, and mostly by under 0.01, so a shift of under 0.1 eV means little. Searching 47 defects again, with three times the random moves, found a state that was over 0.1 eV lower at 5 of their 154 stable charges (3%), all in oxides.", "notes": ["Pt's own line isn't given, as this defect is the reference for Pt's other forms in this crystal."], "lines": [{"line": "O 1s", "atom": "O4", "which": "the O whose bonds the defect changes most, or one of several such, which is on or near a site of its own, 2.0 Å from the nearest part of the defect", "neighbours_in_r²SCAN": "1 Ti at 1.94 Å, 1 Pt at 1.99 Å and 4 Sr at 2.66 to 2.89 Å", "Bader_charge_in_r²SCAN_e": -1.18, "against": "the line of O on the same kind of site in the perfect crystal", "shift_eV": {"r²SCAN": 0.51, "HSE06": 0.47, "PBEsol": 0.58}, "shift_from_the_mean_line_of_all_its_sites_eV": {"r²SCAN": 0.5, "HSE06": 0.47, "PBEsol": 0.58}, "agreement_between_methods": "The three methods agree on the sign. They span 0.11 eV, or 21% of their mean size.", "parts_in_r²SCAN_eV": {"initial_state": 0.57, "screening": -0.06}, "alignment_and_images_included_in_r²SCAN_eV": 0.05, "reference_sites_in_r²SCAN": [{"is_this_atom's": true, "share": 0.67, "neighbours": "2 Ti at 1.96 Å and 4 Sr at 2.67 to 2.85 Å", "Bader_charge_e": -1.31, "shift_from_the_mean_eV": 0.0}, {"share": 0.33, "neighbours": "2 Ti at 1.96 Å and 4 Sr at 2.76 Å", "Bader_charge_e": -1.31, "shift_from_the_mean_eV": 0.01}]}, {"line": "Sr 3d", "atom": "Sr8", "which": "of the Sr at and around the defect, the one with the largest initial-state shift, which is on or near a site of its own, 3.4 Å from the nearest part of the defect", "neighbours_in_r²SCAN": "12 O at 2.65 to 2.88 Å and 1 Pt at 3.38 Å", "Bader_charge_in_r²SCAN_e": 1.63, "against": "the line of Sr in the perfect crystal", "shift_eV": {"r²SCAN": 0.08, "HSE06": 0.08, "PBEsol": 0.09}, "agreement_between_methods": "The three methods agree that it's within 0.1 eV of zero. They span 0.01 eV.", "parts_in_r²SCAN_eV": {"initial_state": 0.08, "screening": 0.0}, "alignment_and_images_included_in_r²SCAN_eV": 0.05, "reference_sites_in_r²SCAN": [{"neighbours": "12 O at 2.67 to 2.85 Å", "Bader_charge_e": 1.63}]}], "structure_in_r²SCAN": {"shape": "One Pt lies on a 6-fold site of Ti, with 6 O at 1.99 Å.", "largest_force_eV_per_Å": 0.02, "nearest_and_most_shifted_atoms": {"columns": "atom, x, y and z (Å from the defect's middle), Bader charge (e), and initial-state shift (eV; O 1s, Sr 3d and Ti 2p) from its own site in the perfect crystal, or for one of the defect's own atoms from its reference", "rows": ["Pt1 0.000 0.000 0.000 +1.57 –", "O2 1.491 1.315 0.067 -1.18 +0.56", "O3 1.316 -1.491 -0.038 -1.18 +0.57", "O4 -1.314 1.493 0.036 -1.18 +0.57", "O5 -1.492 -1.314 -0.066 -1.18 +0.57", "O6 0.023 0.072 -1.989 -1.19 +0.55", "O7 -0.021 -0.073 1.990 -1.19 +0.56", "Sr8 -2.761 0.002 1.957 +1.63 +0.08", "Sr9 0.002 -2.765 1.956 +1.63 +0.08", "Sr10 2.763 0.001 -1.961 +1.63 +0.08", "Sr11 -0.001 -2.762 -1.965 +1.63 +0.08", "Sr12 0.005 2.766 1.958 +1.63 +0.08", "Sr13 -2.762 0.008 -1.969 +1.63 +0.07", "Sr14 2.769 -0.005 1.961 +1.63 +0.07", "Sr15 0.006 2.766 -1.965 +1.63 +0.07", "Ti16 -2.768 -2.773 -0.008 +2.29 +0.03"]}, "primitive_cell_Å": ["-5.5178 0.0000 0.0000", "0.0000 -5.5178 0.0000", "2.7589 2.7589 3.9129"], "supercell_matrix": [[-2, 1, 0], [-1, -1, 1], [2, 1, 3]], "nearest_image_Å": 12.3}, "run_times": ["r²SCAN relaxation in VASP, with core levels and a triplet's single point (130 atoms): 1,348 s on 16 vCPUs (AMD EPYC).", "r²SCAN relaxation of the perfect cell in VASP, with core levels and Bader charges (130 atoms): 259 s on 16 vCPUs (AMD EPYC).", "r²SCAN single point in VASP, and its Bader charges in critic2, 2 runs (130 atoms): 336 to 357 s each on 16 vCPUs (AMD EPYC).", "r²SCAN single points without a core hole and with each, in VASP, from a semilocal warm-up, 3 runs (130 atoms): 279 to 1,506 s each on 16 vCPUs (AMD EPYC).", "HSE06 single point without a core hole, in VASP, from a semilocal warm-up, 2 runs (130 atoms): 1,306 to 1,361 s each on 16 vCPUs (AMD EPYC).", "HSE06 single point with a core hole, in VASP, from a semilocal warm-up, 5 runs (130 atoms): 908 to 1,293 s each on 16 vCPUs (AMD EPYC).", "PBEsol single points without a core hole and with each, in VASP, from a semilocal warm-up, 3 runs (130 atoms): 173 to 646 s each on 16 vCPUs (AMD EPYC).", "PBEsol single point without a core hole, in VASP, from a semilocal warm-up (130 atoms): 203 s on 16 vCPUs (AMD EPYC)."]}